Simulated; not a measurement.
{"formula": "PrCrB4", "space_group": "Pbam", "property": "surface energy and work function", "of": {"face": "(1 1 0)", "termination": "PrB, with B at 0.40 Å beneath it as cut"}, "method": {"name": "r²SCAN on a slab", "program": "our DFT code", "known_error": "In our r²SCAN tests on four faces of Fe and Ni, work functions were 0.25 to 1.0 eV too low, and Fe's mean surface energy matched measurement; other magnets' are untested."}, "notes": ["The slab was started in the crystal's magnetic order, and no other was tried at the face.", "The surface stress is rough: in our test on one face of a metal, it went from 0.8 to 1.9 N/m with the mesh and the thickness.", "The moments are sizes, for each element's outermost atoms, however deep those lie. Each is within a sphere whose radius is about 0.4 of its atom's shortest bond, so a change in that bond at the face changes the value by that alone.", "The cut breaks 42.0 Pr–B (2.73 to 2.83 Å), 12.6 Pr–Cr (3.14 to 3.17 Å), 8.4 B–B (1.91 to 1.96 Å) and 8.4 Pr–Pr (3.82 to 3.87 Å) bonds per nm², for the two new faces together.", "The slab is bare and stoichiometric. A learned potential (PET-OMat) chose its cut and starting positions, from which r²SCAN relaxed it. A reconstruction may have been missed, and no other thickness was tried.", "The remaining notes are on the crystal's structure and ground state.", "Pr is calculated as trivalent, with its 4f electrons held in the core, so their moment and levels are left out. Its PAW file is pslibrary's, regenerated with an added f projector that was set by agreement with VASP.", "r²SCAN can give a metal moments that are too large, or that the real one lacks, and can choose the wrong order."], "values": {"surface_energy_J_per_m2": 2.38, "work_function_eV": 2.98, "tensile_surface_stress_averaged_over_directions_N_per_m": 2.3, "outer_atoms_move_out_from_slab_middle_A": {"B": -0.15, "Pr": 0.09}, "moment_within_spheres_of_topmost_atoms_μB": {"Cr": 1.65}, "their_moment_within_spheres_in_the_crystal_μB": {"Cr": 1.88}}, "structure": {"cell": {"a": 6.087, "b": 11.78, "c": 3.59}, "sites": [["Pr", "4g", 0.1216, 0.1518, 0], ["Cr", "4g", 0.124, 0.4181, 0], ["B", "4h", 0.0249, 0.6874, 0.5], ["B", "4h", 0.1108, 0.5449, 0.5], ["B", "4h", 0.1431, 0.9671, 0.5], ["B", "4h", 0.2242, 0.8178, 0.5]], "relaxed_in": "r²SCAN", "starting_structure": "a calculated one from the Materials Project", "slab": {"atoms": 48, "thickness_A": 10.8, "surface_cell": {"a": 3.59, "b": 13.26, "gamma": 90.0}}}, "ground_state": {"method": "r²SCAN", "program": "our DFT code", "energy_above_hull_meV_per_atom": 0, "magnetic_order_without_4f_moments": "antiferromagnetic"}, "run_times": {"this_property": ["The learned potential PET-OMat, first guess at the structure, which DFT may not use (24 atoms): 9 s on 4 vCPUs (Intel Xeon).", "The learned potential PET-OMat, screening and relaxations of candidate slabs, 4 runs: from 77 s (at most 96 atoms, 1 face) to 3.4 min (at most 96 atoms, 12 faces) on 16 vCPUs (Intel Xeon), summing to 8.8 min.", "Our DFT code, r²SCAN relaxation in a fixed cell, 3 runs (spin-polarised, cell with vacuum): from 2.6 min (24 atoms, 66 k-points, 8 steps) to 12 min (48 atoms, 33 k-points, 14 steps) on 16 vCPUs (Intel Xeon), summing to 17 min.", "Our DFT code, r²SCAN single point, 6 runs (spin-polarised): from 64 s (24 atoms, 144 k-points, cell with vacuum) to 4.8 min (48 atoms, 80 k-points, cell with vacuum) on 16 vCPUs (Intel Xeon), summing to 16 min.", "Together these used 11 vCPU-hours.", "These runs were for 3 cuts of its faces together."]}}